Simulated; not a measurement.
{"series": "Ions by the loss of SMe from MH3(SMe), in the gas", "what_changes": "the central atom, M", "about": "These values are gathered from the members' own records, and the series may have further members that aren't given here. A pair of members is compared in the methods that have both. The methods disagree on it if two put it in opposite orders, each by more than any stated margin, and it's otherwise too close to tell if one is within that margin. Signs are counted likewise. A percentage is null where the mean size is within the margin. Agreement between methods doesn't show that they're right.", "quantities": [{"quantity": "the threshold at 0 K of dissociative attachment, with the electron on what is lost, in eV", "methods_and_checks": ["A threshold is the least energy that an electron has to bring for the parts at rest, with no barrier or resonance calculated, and a negative one means that the step gives out energy. Single points in PySCF, in a triple-zeta basis with diffuse functions (quadruple zeta for CCSD(T)), on ωB97X-D3(BJ) structures, with a shared spin–orbit shift and, unless the value is vertical, zero-point energy. A member may never have been made. Each ion has the lowest form that any start reached. Other isomers weren't searched for, and may lie lower. Thresholds of attachment aren't checked against measurements."], "members": [{"member": "e⁻ + SiH3(SMe) → SiH3 + SMe⁻", "ωB97M-V": 1.81, "PBE0-D3(BJ)": 1.78, "r²SCAN-D4": 1.68, "B2GP-PLYP-D3(BJ)": 1.8, "CCSD(T)": 1.75}, {"member": "e⁻ + GeH3(SMe) → GeH3 + SMe⁻", "ωB97M-V": 1.32, "PBE0-D3(BJ)": 1.4, "r²SCAN-D4": 1.31, "B2GP-PLYP-D3(BJ)": 1.42, "CCSD(T)": 1.35}, {"member": "e⁻ + SnH3(SMe) → SnH3 + SMe⁻", "ωB97M-V": 1.09, "PBE0-D3(BJ)": 1.15, "r²SCAN-D4": 1.06, "B2GP-PLYP-D3(BJ)": 1.18, "CCSD(T)": 1.11}], "agreement": {"margin": 0.05, "all methods": {"on_each_member's_sign": {"agree": 3, "disagree": 0}, "on_each_pair's_order": {"agree": 3, "disagree": 0}}, "PBE0-D3(BJ) against ωB97M-V": {"on_each_member's_sign": {"agree": 3, "disagree": 0}, "on_each_pair's_order": {"agree": 3, "disagree": 0}, "mean_difference": 0.0367, "mean_absolute_difference_as_percent_of_the_mean_size": 4.0, "mean_absolute_difference_in_changes_between_members_as_percent_of_their_mean_size": 15.3}, "r²SCAN-D4 against ωB97M-V": {"on_each_member's_sign": {"agree": 3, "disagree": 0}, "on_each_pair's_order": {"agree": 3, "disagree": 0}, "mean_difference": -0.0567, "mean_absolute_difference_as_percent_of_the_mean_size": 4.0, "mean_absolute_difference_in_changes_between_members_as_percent_of_their_mean_size": 16.7}, "B2GP-PLYP-D3(BJ) against ωB97M-V": {"on_each_member's_sign": {"agree": 3, "disagree": 0}, "on_each_pair's_order": {"agree": 3, "disagree": 0}, "mean_difference": 0.06, "mean_absolute_difference_as_percent_of_the_mean_size": 4.7, "mean_absolute_difference_in_changes_between_members_as_percent_of_their_mean_size": 15.3}, "CCSD(T) against ωB97M-V": {"on_each_member's_sign": {"agree": 3, "disagree": 0}, "on_each_pair's_order": {"agree": 3, "disagree": 0}, "mean_difference": -0.00333, "mean_absolute_difference_as_percent_of_the_mean_size": 2.6, "mean_absolute_difference_in_changes_between_members_as_percent_of_their_mean_size": 12.5}}}, {"quantity": "the threshold at 0 K of dissociative ionisation, in eV", "methods_and_checks": ["A threshold is the least energy that an electron has to bring for the parts at rest, with no barrier or resonance calculated, and a negative one means that the step gives out energy. Single points in PySCF, in a triple-zeta basis with diffuse functions (quadruple zeta for CCSD(T)), on ωB97X-D3(BJ) structures, with a shared spin–orbit shift and, unless the value is vertical, zero-point energy. A member may never have been made. Each ion has the lowest form that any start reached. Other isomers weren't searched for, and may lie lower. The check that follows covers only the members that are marked as within it. On 16 measured thresholds of dissociative ionisation (of halomethanes, three hydrides and three carbonyls), ωB97M-V is off by a mean of 0.25 eV (2.1%), which passes the limit of 3% that was set beforehand, as do its trends."], "members": [{"member": "e⁻ + SiH3(SMe) → SiH3⁺ + SMe + 2 e⁻", "ωB97M-V": 11.58, "PBE0-D3(BJ)": 11.69, "r²SCAN-D4": 11.72, "B2GP-PLYP-D3(BJ)": 11.54, "CCSD(T)": 11.65}, {"member": "e⁻ + GeH3(SMe) → GeH3⁺ + SMe + 2 e⁻", "ωB97M-V": 11.01, "PBE0-D3(BJ)": 11.1, "r²SCAN-D4": 11.16, "B2GP-PLYP-D3(BJ)": 11.04, "CCSD(T)": 11.13}, {"member": "e⁻ + SnH3(SMe) → SnH3⁺ + SMe + 2 e⁻", "ωB97M-V": 10.45, "PBE0-D3(BJ)": 10.48, "r²SCAN-D4": 10.51, "B2GP-PLYP-D3(BJ)": 10.47, "CCSD(T)": 10.54}], "agreement": {"margin": 0.05, "all methods": {"on_each_member's_sign": {"agree": 3, "disagree": 0}, "on_each_pair's_order": {"agree": 3, "disagree": 0}}, "PBE0-D3(BJ) against ωB97M-V": {"on_each_member's_sign": {"agree": 3, "disagree": 0}, "on_each_pair's_order": {"agree": 3, "disagree": 0}, "mean_difference": 0.0767, "mean_absolute_difference_as_percent_of_the_mean_size": 0.7, "mean_absolute_difference_in_changes_between_members_as_percent_of_their_mean_size": 7.1}, "r²SCAN-D4 against ωB97M-V": {"on_each_member's_sign": {"agree": 3, "disagree": 0}, "on_each_pair's_order": {"agree": 3, "disagree": 0}, "mean_difference": 0.117, "mean_absolute_difference_as_percent_of_the_mean_size": 1.1, "mean_absolute_difference_in_changes_between_members_as_percent_of_their_mean_size": 8.0}, "B2GP-PLYP-D3(BJ) against ωB97M-V": {"on_each_member's_sign": {"agree": 3, "disagree": 0}, "on_each_pair's_order": {"agree": 3, "disagree": 0}, "mean_difference": 0.00333, "mean_absolute_difference_as_percent_of_the_mean_size": 0.3, "mean_absolute_difference_in_changes_between_members_as_percent_of_their_mean_size": 6.2}, "CCSD(T) against ωB97M-V": {"on_each_member's_sign": {"agree": 3, "disagree": 0}, "on_each_pair's_order": {"agree": 3, "disagree": 0}, "mean_difference": 0.0933, "mean_absolute_difference_as_percent_of_the_mean_size": 0.8, "mean_absolute_difference_in_changes_between_members_as_percent_of_their_mean_size": 4.4}}}, {"quantity": "the threshold at 0 K of dissociative attachment, with the electron on what remains, in eV", "methods_and_checks": ["A threshold is the least energy that an electron has to bring for the parts at rest, with no barrier or resonance calculated, and a negative one means that the step gives out energy. Single points in PySCF, in a triple-zeta basis with diffuse functions (quadruple zeta for CCSD(T)), on ωB97X-D3(BJ) structures, with a shared spin–orbit shift and, unless the value is vertical, zero-point energy. A member may never have been made. Each ion has the lowest form that any start reached. Other isomers weren't searched for, and may lie lower. Thresholds of attachment aren't checked against measurements."], "members": [{"member": "e⁻ + SiH3(SMe) → SiH3⁻ + SMe", "ωB97M-V": 2.16, "PBE0-D3(BJ)": 2.15, "r²SCAN-D4": 2.11, "B2GP-PLYP-D3(BJ)": 2.28, "CCSD(T)": 2.18}, {"member": "e⁻ + GeH3(SMe) → GeH3⁻ + SMe", "ωB97M-V": 1.48, "PBE0-D3(BJ)": 1.52, "r²SCAN-D4": 1.43, "B2GP-PLYP-D3(BJ)": 1.62, "CCSD(T)": 1.54}, {"member": "e⁻ + SnH3(SMe) → SnH3⁻ + SMe", "ωB97M-V": 1.02, "PBE0-D3(BJ)": 1.02, "r²SCAN-D4": 0.92, "B2GP-PLYP-D3(BJ)": 1.09, "CCSD(T)": 1.03}], "agreement": {"margin": 0.05, "all methods": {"on_each_member's_sign": {"agree": 3, "disagree": 0}, "on_each_pair's_order": {"agree": 3, "disagree": 0}}, "PBE0-D3(BJ) against ωB97M-V": {"on_each_member's_sign": {"agree": 3, "disagree": 0}, "on_each_pair's_order": {"agree": 3, "disagree": 0}, "mean_difference": 0.01, "mean_absolute_difference_as_percent_of_the_mean_size": 1.1, "mean_absolute_difference_in_changes_between_members_as_percent_of_their_mean_size": 4.4}, "r²SCAN-D4 against ωB97M-V": {"on_each_member's_sign": {"agree": 3, "disagree": 0}, "on_each_pair's_order": {"agree": 3, "disagree": 0}, "mean_difference": -0.0667, "mean_absolute_difference_as_percent_of_the_mean_size": 4.3, "mean_absolute_difference_in_changes_between_members_as_percent_of_their_mean_size": 4.4}, "B2GP-PLYP-D3(BJ) against ωB97M-V": {"on_each_member's_sign": {"agree": 3, "disagree": 0}, "on_each_pair's_order": {"agree": 3, "disagree": 0}, "mean_difference": 0.11, "mean_absolute_difference_as_percent_of_the_mean_size": 7.1, "mean_absolute_difference_in_changes_between_members_as_percent_of_their_mean_size": 6.1}, "CCSD(T) against ωB97M-V": {"on_each_member's_sign": {"agree": 3, "disagree": 0}, "on_each_pair's_order": {"agree": 3, "disagree": 0}, "mean_difference": 0.03, "mean_absolute_difference_as_percent_of_the_mean_size": 1.9, "mean_absolute_difference_in_changes_between_members_as_percent_of_their_mean_size": 4.4}}}]}